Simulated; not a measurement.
{"series": "Core levels after adsorption of SiH2Cl2 on amorphous Al₂O₃", "what_changes": "how the surface is ended", "about": "These values are gathered from the members' own records, and the series may have further members that aren't given here. A pair of members is compared in the methods that have both. The methods disagree on it if two put it in opposite orders, each by more than any stated margin, and it's otherwise too close to tell if one is within that margin. Signs are counted likewise. A percentage is null where the mean size is within the margin. Agreement between methods doesn't show that they're right.", "quantities": [{"quantity": "Si 2p3/2 binding energy from the clean face's vacuum level, in eV", "methods_and_checks": ["Plane-wave PAW DFT in VASP 6.6.1, as the difference of total energies with and without a core hole, corrected on a surface for the hole's periodic images. Each functional takes the same structure, which r²SCAN+rVV10 in our DFT code relaxed, mostly from a learned potential's proposal. Each element's binding energies are tied to one measured line, so the functionals' agreement on their size shows little, and it's their changes between members that test them. The runs have a frozen core, and on our test molecules r²SCAN's 2p shifts of Al, Si, P and S were on average 6 to 7% larger than all-electron PySCF's, by up to 0.6 eV, and some metals' were off by as large a share or more. A small shift whose initial- and final-state parts nearly cancel can be off by a larger one. A member with unlike atoms of an element gives the sort that its note names. Unless the quantity names an element, that atom can be of another element from one member to the next, as the one that binds comes first. Outside metals each face has its own zero, its vacuum level, so a change of binding energy between faces includes that of their potentials, and spectra wouldn't show it as it stands. Members can differ in their site and coverage, and their own records have the known errors."], "members": [{"member": "bare amorphous Al₂O₃", "note": "2p3/2 of Si in SiH2Cl2, bonded to 2 H and 2 Cl; its sort is unchecked against measurements", "r²SCAN": 108.8, "HSE06": 108.87, "PBEsol": 108.59}, {"member": "amorphous Al₂O₃ with 7.2 F per nm²", "note": "2p3/2 of Si in SiH2Cl2, bonded to 2 H and 2 Cl; its sort is unchecked against measurements", "r²SCAN": 108.91, "HSE06": 108.98, "PBEsol": 108.75}, {"member": "amorphous Al₂O₃ with 7.2 OH per nm²", "note": "2p3/2 of Si in SiH2Cl2, bonded to 2 H and 2 Cl, and to O of the surface; its sort is unchecked against measurements", "r²SCAN": 107.38, "HSE06": 107.44, "PBEsol": 107.18}], "agreement": {"margin": 0.1, "all methods": {"on_each_member's_sign": {"agree": 3, "disagree": 0}, "on_each_pair's_order": {"agree": 3, "disagree": 0}}, "HSE06 against r²SCAN": {"on_each_member's_sign": {"agree": 3, "disagree": 0}, "on_each_pair's_order": {"agree": 3, "disagree": 0}, "mean_difference": 0.0667, "mean_absolute_difference_as_percent_of_the_mean_size": 0.1, "mean_absolute_difference_in_changes_between_members_as_percent_of_their_mean_size": 0.7}, "PBEsol against r²SCAN": {"on_each_member's_sign": {"agree": 3, "disagree": 0}, "on_each_pair's_order": {"agree": 3, "disagree": 0}, "mean_difference": -0.19, "mean_absolute_difference_as_percent_of_the_mean_size": 0.2, "mean_absolute_difference_in_changes_between_members_as_percent_of_their_mean_size": 3.3}}}, {"quantity": "shift from free SiH2Cl2's Si bonded to 2 H and 2 Cl, in eV", "methods_and_checks": ["Plane-wave PAW DFT in VASP 6.6.1, as the difference of total energies with and without a core hole, corrected on a surface for the hole's periodic images. Each functional takes the same structure, which r²SCAN+rVV10 in our DFT code relaxed, mostly from a learned potential's proposal. Each element's binding energies are tied to one measured line, so the functionals' agreement on their size shows little, and it's their changes between members that test them. The runs have a frozen core, and on our test molecules r²SCAN's 2p shifts of Al, Si, P and S were on average 6 to 7% larger than all-electron PySCF's, by up to 0.6 eV, and some metals' were off by as large a share or more. A small shift whose initial- and final-state parts nearly cancel can be off by a larger one. A member with unlike atoms of an element gives the sort that its note names. Unless the quantity names an element, that atom can be of another element from one member to the next, as the one that binds comes first. Outside metals each face has its own zero, its vacuum level, so a change of binding energy between faces includes that of their potentials, and spectra wouldn't show it as it stands. Members can differ in their site and coverage, and their own records have the known errors."], "members": [{"member": "bare amorphous Al₂O₃", "note": "2p3/2 of Si in SiH2Cl2, bonded to 2 H and 2 Cl; counted from free SiH2Cl2's Si bonded to 2 H and 2 Cl; its sort is unchecked against measurements", "r²SCAN": -0.05, "HSE06": -0.01, "PBEsol": -0.15}, {"member": "amorphous Al₂O₃ with 7.2 F per nm²", "note": "2p3/2 of Si in SiH2Cl2, bonded to 2 H and 2 Cl; counted from free SiH2Cl2's Si bonded to 2 H and 2 Cl; its sort is unchecked against measurements", "r²SCAN": 0.07, "HSE06": 0.1, "PBEsol": 0.01}, {"member": "amorphous Al₂O₃ with 7.2 OH per nm²", "note": "2p3/2 of Si in SiH2Cl2, bonded to 2 H and 2 Cl, and to O of the surface; counted from free SiH2Cl2's Si bonded to 2 H and 2 Cl; its sort is unchecked against measurements", "r²SCAN": -1.47, "HSE06": -1.45, "PBEsol": -1.56}], "agreement": {"margin": 0.1, "all methods": {"on_each_member's_sign": {"agree": 1, "disagree": 0, "too_close_to_tell": 2}, "on_each_pair's_order": {"agree": 3, "disagree": 0}}, "HSE06 against r²SCAN": {"on_each_member's_sign": {"agree": 1, "disagree": 0, "too_close_to_tell": 2}, "on_each_pair's_order": {"agree": 3, "disagree": 0}, "mean_difference": 0.03, "mean_absolute_difference_as_percent_of_the_mean_size": 5.7, "mean_absolute_difference_in_changes_between_members_as_percent_of_their_mean_size": 1.3}, "PBEsol against r²SCAN": {"on_each_member's_sign": {"agree": 1, "disagree": 0, "too_close_to_tell": 2}, "on_each_pair's_order": {"agree": 3, "disagree": 0}, "mean_difference": -0.0833, "mean_absolute_difference_as_percent_of_the_mean_size": 15.7, "mean_absolute_difference_in_changes_between_members_as_percent_of_their_mean_size": 2.6}}}, {"quantity": "Cl 2p3/2 binding energy from the clean face's vacuum level, in eV", "methods_and_checks": ["Plane-wave PAW DFT in VASP 6.6.1, as the difference of total energies with and without a core hole, corrected on a surface for the hole's periodic images. Each functional takes the same structure, which r²SCAN+rVV10 in our DFT code relaxed, mostly from a learned potential's proposal. Each element's binding energies are tied to one measured line, so the functionals' agreement on their size shows little, and it's their changes between members that test them. The runs have a frozen core, and on our test molecules r²SCAN's 2p shifts of Al, Si, P and S were on average 6 to 7% larger than all-electron PySCF's, by up to 0.6 eV, and some metals' were off by as large a share or more. A small shift whose initial- and final-state parts nearly cancel can be off by a larger one. A member with unlike atoms of an element gives the sort that its note names. Unless the quantity names an element, that atom can be of another element from one member to the next, as the one that binds comes first. Outside metals each face has its own zero, its vacuum level, so a change of binding energy between faces includes that of their potentials, and spectra wouldn't show it as it stands. Members can differ in their site and coverage, and their own records have the known errors."], "members": [{"member": "bare amorphous Al₂O₃", "note": "2p3/2 of Cl in SiH2Cl2, bonded to Si, and to Al of the surface; its sort is unchecked against measurements", "r²SCAN": 206.82, "HSE06": 206.82, "PBEsol": 206.71}, {"member": "amorphous Al₂O₃ with 7.2 F per nm²", "note": "2p3/2 of Cl in SiH2Cl2, bonded to Si, and to Al of the surface; its sort is unchecked against measurements", "r²SCAN": 206.86, "HSE06": 206.86, "PBEsol": 206.78}, {"member": "amorphous Al₂O₃ with 7.2 OH per nm²", "note": "2p3/2 of Cl in SiH2Cl2, bonded to Si; the mean of 1 at 203.55 and 1 at 204.85 in r²SCAN; its sort is unchecked against measurements", "r²SCAN": 204.2, "HSE06": 204.17, "PBEsol": 204.18}], "agreement": {"margin": 0.1, "all methods": {"on_each_member's_sign": {"agree": 3, "disagree": 0}, "on_each_pair's_order": {"agree": 2, "disagree": 0, "too_close_to_tell": 1}}, "HSE06 against r²SCAN": {"on_each_member's_sign": {"agree": 3, "disagree": 0}, "on_each_pair's_order": {"agree": 2, "disagree": 0, "too_close_to_tell": 1}, "mean_difference": -0.01, "mean_absolute_difference_as_percent_of_the_mean_size": 0.0, "mean_absolute_difference_in_changes_between_members_as_percent_of_their_mean_size": 1.1}, "PBEsol against r²SCAN": {"on_each_member's_sign": {"agree": 3, "disagree": 0}, "on_each_pair's_order": {"agree": 2, "disagree": 0, "too_close_to_tell": 1}, "mean_difference": -0.07, "mean_absolute_difference_as_percent_of_the_mean_size": 0.0, "mean_absolute_difference_in_changes_between_members_as_percent_of_their_mean_size": 3.4}}}, {"quantity": "shift from free SiH2Cl2's Cl bonded to Si, in eV", "methods_and_checks": ["Plane-wave PAW DFT in VASP 6.6.1, as the difference of total energies with and without a core hole, corrected on a surface for the hole's periodic images. Each functional takes the same structure, which r²SCAN+rVV10 in our DFT code relaxed, mostly from a learned potential's proposal. Each element's binding energies are tied to one measured line, so the functionals' agreement on their size shows little, and it's their changes between members that test them. The runs have a frozen core, and on our test molecules r²SCAN's 2p shifts of Al, Si, P and S were on average 6 to 7% larger than all-electron PySCF's, by up to 0.6 eV, and some metals' were off by as large a share or more. A small shift whose initial- and final-state parts nearly cancel can be off by a larger one. A member with unlike atoms of an element gives the sort that its note names. Unless the quantity names an element, that atom can be of another element from one member to the next, as the one that binds comes first. Outside metals each face has its own zero, its vacuum level, so a change of binding energy between faces includes that of their potentials, and spectra wouldn't show it as it stands. Members can differ in their site and coverage, and their own records have the known errors."], "members": [{"member": "bare amorphous Al₂O₃", "note": "2p3/2 of Cl in SiH2Cl2, bonded to Si, and to Al of the surface; counted from free SiH2Cl2's Cl bonded to Si; its sort is unchecked against measurements", "r²SCAN": 0.37, "HSE06": 0.38, "PBEsol": 0.26}, {"member": "amorphous Al₂O₃ with 7.2 F per nm²", "note": "2p3/2 of Cl in SiH2Cl2, bonded to Si, and to Al of the surface; counted from free SiH2Cl2's Cl bonded to Si; its sort is unchecked against measurements", "r²SCAN": 0.41, "HSE06": 0.42, "PBEsol": 0.32}, {"member": "amorphous Al₂O₃ with 7.2 OH per nm²", "note": "2p3/2 of Cl in SiH2Cl2, bonded to Si; the mean of 1 at -2.91 and 1 at -1.60 in r²SCAN; counted from free SiH2Cl2's Cl bonded to Si; its sort is unchecked against measurements", "r²SCAN": -2.26, "HSE06": -2.27, "PBEsol": -2.27}], "agreement": {"margin": 0.1, "all methods": {"on_each_member's_sign": {"agree": 3, "disagree": 0}, "on_each_pair's_order": {"agree": 2, "disagree": 0, "too_close_to_tell": 1}}, "HSE06 against r²SCAN": {"on_each_member's_sign": {"agree": 3, "disagree": 0}, "on_each_pair's_order": {"agree": 2, "disagree": 0, "too_close_to_tell": 1}, "mean_difference": 0.00333, "mean_absolute_difference_as_percent_of_the_mean_size": 1.0, "mean_absolute_difference_in_changes_between_members_as_percent_of_their_mean_size": 0.7}, "PBEsol against r²SCAN": {"on_each_member's_sign": {"agree": 3, "disagree": 0}, "on_each_pair's_order": {"agree": 2, "disagree": 0, "too_close_to_tell": 1}, "mean_difference": -0.07, "mean_absolute_difference_as_percent_of_the_mean_size": 6.9, "mean_absolute_difference_in_changes_between_members_as_percent_of_their_mean_size": 3.7}}}, {"quantity": "shift from the substrate's own line, of a surface atom that the species has changed, in eV", "methods_and_checks": ["Plane-wave PAW DFT in VASP 6.6.1, as the difference of total energies with and without a core hole, corrected on a surface for the hole's periodic images. Each functional takes the same structure, which r²SCAN+rVV10 in our DFT code relaxed, mostly from a learned potential's proposal. Each element's binding energies are tied to one measured line, so the functionals' agreement on their size shows little, and it's their changes between members that test them. The runs have a frozen core, and on our test molecules r²SCAN's 2p shifts of Al, Si, P and S were on average 6 to 7% larger than all-electron PySCF's, by up to 0.6 eV, and some metals' were off by as large a share or more. A small shift whose initial- and final-state parts nearly cancel can be off by a larger one. A member with unlike atoms of an element gives the sort that its note names. Unless the quantity names an element, that atom can be of another element from one member to the next, as the one that binds comes first. Outside metals each face has its own zero, its vacuum level, so a change of binding energy between faces includes that of their potentials, and spectra wouldn't show it as it stands. Members can differ in their site and coverage, and their own records have the known errors."], "members": [{"member": "bare amorphous Al₂O₃", "note": "2p3/2 of surface Al bonded to 3 O, and to Cl of the species; its sort is unchecked against measurements", "r²SCAN": -0.32, "HSE06": -0.29, "PBEsol": -0.27}, {"member": "amorphous Al₂O₃ with 7.2 F per nm²", "note": "2p3/2 of surface Al bonded to F and 4 O, and to Cl of the species; its sort is unchecked against measurements", "r²SCAN": 0.74, "HSE06": 0.71, "PBEsol": 0.64}, {"member": "amorphous Al₂O₃ with 7.2 OH per nm²", "note": "1s of surface O bonded to H and Al, and to Si of the species; its sort is unchecked against measurements", "r²SCAN": 2.36, "HSE06": 2.35, "PBEsol": 2.28}], "agreement": {"margin": 0.1, "all methods": {"on_each_member's_sign": {"agree": 3, "disagree": 0}, "on_each_pair's_order": {"agree": 3, "disagree": 0}}, "HSE06 against r²SCAN": {"on_each_member's_sign": {"agree": 3, "disagree": 0}, "on_each_pair's_order": {"agree": 3, "disagree": 0}, "mean_difference": -0.00333, "mean_absolute_difference_as_percent_of_the_mean_size": 2.0, "mean_absolute_difference_in_changes_between_members_as_percent_of_their_mean_size": 2.2}, "PBEsol against r²SCAN": {"on_each_member's_sign": {"agree": 3, "disagree": 0}, "on_each_pair's_order": {"agree": 3, "disagree": 0}, "mean_difference": -0.0433, "mean_absolute_difference_as_percent_of_the_mean_size": 6.7, "mean_absolute_difference_in_changes_between_members_as_percent_of_their_mean_size": 5.6}}}]}